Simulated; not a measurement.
{"formula": "Ca3Ga2Sn2SiO12", "space_group": "I4_1/acd", "property": "relaxed structure and formation energy", "method": {"name": "r²SCAN", "program": "dft", "known_error": "On oxides and halides in our tests, it missed measured formation enthalpies by 0.07 eV per atom and volumes by 1% on average. Its competing phases and elements may have used any of our builds. Put on one zero, their energies agreed within 0.13 meV per atom in nine of ten, but about one magnetic run in fifty ended in another state."}, "notes": ["A learned potential took the relaxation's first steps, and DFT finished it. No distortion of lower symmetry was looked for, except any that an order of spins or orbitals brings, so the crystal may be unstable against one.", "The values with spin–orbit coupling rest on a further run, with no atom moved. All the others leave it out.", "The hull is built from a list of measured and predicted phases of these elements, in the same method. Most of those were relaxed by a learned potential and then loosely by DFT, which in a few left the potential's cell as it was.", "A label such as Ca1 counts that element's sites, in the structure's order.", "Our list of phases has no other structure of this formula, so none was compared.", "The relaxed crystal is itself among the listed phases, one from the Materials Project.", "The gap in r²SCAN is typically 20 to 30% too narrow, by our tests."], "values": {"formation_energy_eV_per_atom": -2.642, "energy_above_hull_meV_per_atom": 0, "cohesive_energy_eV_per_atom": 5.5, "band_gap_eV": 3.82, "gap_is_direct": true, "least_direct_gap_eV": 3.82, "density_g_per_cm3": 4.91, "volume_Å3_per_atom": 12.13, "magnetic_order": "none", "formation_energy_with_spin_orbit_eV_per_atom": -2.64, "band_gap_with_spin_orbit_eV": 3.82, "least_direct_gap_with_spin_orbit_eV": 3.82, "dimensions_of_bonding": 3, "is_polar": false, "nearest_neighbours_Å": {"Si–O": 1.64, "Ga–O": 1.85, "Sn–O": 2.03, "Ca–O": 2.37}, "neighbours": {"Ca1 and Ca2": "8 O at 2.37 to 2.64 Å", "Ga": "4 O (2 at 1.85 and 2 at 1.86 Å) [GaO₄ tetrahedron, angles 98 to 117°]", "Sn": "6 O (2 at 2.03, 2 at 2.04 and 2 at 2.12 Å) [SnO₆ octahedron, angles 86 to 94°]", "Si": "4 O at 1.64 Å [SiO₄ tetrahedron, angles 104 to 112°]", "O1 and O3": "1 Ga at 1.85 to 1.86 Å, 1 Sn at 2.03 to 2.04 Å (Ga–O–Sn 126 to 129°) and 2 Ca at 2.37 to 2.49 Å", "O2": "1 Si at 1.64 Å, 1 Sn at 2.12 Å (Si–O–Sn 136°) and 2 Ca at 2.45 and 2.64 Å"}, "shortest_distances_of_other_pairs_Å": {"Ca–Si": 3.09, "Ca–Ga": 3.13, "Ca–Sn": 3.46, "Ga–Sn": 3.47, "Sn–Si": 3.49, "Ga–Ga": 3.79, "Ca–Ca": 3.81, "Ga–Si": 3.83}, "lowest_mixture_of_other_formulas": [{"formula": "Ca2Ga2Sn2O9", "space_group": "Pbcn", "share_of_atoms": 0.643, "formation_energy_eV_per_atom": -2.378, "structure_is_by_analogy": true}, {"formula": "Ca3SnSi2O9", "space_group": "P2_1/c", "share_of_atoms": 0.214, "formation_energy_eV_per_atom": -3.029, "structure_is_from": "the Materials Project"}, {"formula": "Ca3Ga2Si3O12", "space_group": "Ia-3d", "share_of_atoms": 0.143, "formation_energy_eV_per_atom": -2.996, "structure_is_from": "the Materials Project"}], "energy_above_that_mixture_meV_per_atom": -37}, "structure": {"origin_choice": 2, "cell": {"a": 12.539, "c": 12.344}, "sites": [["Ca", "8b", 0, 0.25, 0.125], ["Ca", "16e", 0.1243, 0, 0.25], ["Ga", "16e", 0.374, 0, 0.25], ["Sn", "16c", 0, 0, 0], ["Si", "8a", 0, 0.25, 0.375], ["O", "32g", 0.0293, 0.0565, 0.6518], ["O", "32g", 0.0459, 0.1575, 0.9569], ["O", "32g", 0.1513, 0.0268, 0.4484]], "relaxed_in": "r²SCAN", "before_relaxation": {"source": "a calculated one from the Materials Project", "space_group": "I4_1/acd", "origin_choice": 2, "cell": {"a": 12.685, "c": 12.493}, "sites": [["Ca", "8b", 0, 0.25, 0.125], ["Ca", "16e", 0.1246, 0, 0.25], ["Ga", "16e", 0.3743, 0, 0.25], ["Sn", "16c", 0, 0, 0], ["Si", "8a", 0, 0.25, 0.375], ["O", "32g", 0.0286, 0.0565, 0.652], ["O", "32g", 0.0466, 0.1583, 0.9573], ["O", "32g", 0.1516, 0.0266, 0.448]]}}, "notes_on_the_results": {"notes": ["Through its 8 O, Ca1 shares edges with 4 Ca, 4 Sn and 2 Si, and corners with 4 Ga. Through its 8 O, Ca2 shares edges with 4 Ca, 2 Ga and 4 Sn, and corners with 2 Ga and 2 Si. Through its 4 O, Ga shares edges with 2 Ca, and corners with 4 Ca and 4 Sn. Through its 6 O, Sn shares edges with 6 Ca, and corners with 4 Ga and 2 Si. Through its 4 O, Si shares edges with 2 Ca, and corners with 4 Ca and 4 Sn.", "The formation energy is relative to fcc Ca, α-Ga, grey Sn, diamond Si and O₂ molecules.", "No moments survive from a start with parallel spins.", "The band gap is direct, at Γ."]}, "run_times": {"relaxation_and_ground_state": ["The learned potential PET-MAD, first guess at the structure, which DFT may not use (80 atoms): 11 s on 4 vCPUs (AMD EPYC).", "r²SCAN single point, 2 runs (80 atoms): 15 s (16 k-points, spin-polarised) and 19 s (45 k-points) on 16 vCPUs.", "r²SCAN single point (80 atoms, 2×2×2 k-mesh): 40 s on 4 vCPUs (Intel Xeon).", "r²SCAN relaxation (80 atoms, 16 k-points, 4 steps): 33 s on 16 vCPUs (Intel Xeon).", "r²SCAN single point with band energies, 2 runs (80 atoms, 16 k-points): 16 s (bands at 13 k-points) and 20 s (bands at 3 k-points) on 16 vCPUs.", "r²SCAN+SOC single point with band energies (80 atoms, 2×2×2 k-mesh, bands at 6 k-points): 1.8 min on 16 vCPUs (Intel Xeon).", "Together these used 59 vCPU-minutes."]}}